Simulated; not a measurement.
{"formula": "Y3Ru0.75Rh0.25", "space_group": "Pnma", "property": "random alloy", "of": {"alloy": "Y3Ru1-xRhx", "x": 0.25}, "method": {"name": "r²SCAN on a special quasirandom cell of 64 atoms, at 0 K and without the entropy of mixing", "program": "The DFT code, and icet 4.0 for the arrangement", "known_error": "We have no test on such alloys, and in our tests on eight alloys of two metals, the mixing energy missed the measured or fitted one by 17 meV per atom on average, and by 48 in Cu–Au."}, "notes": ["The cell holds only 4 Rh atoms, so it is a rough stand-in for a random alloy.", "The distances are means over each shared site's 8 nearest atoms.", "The formation energy is relative to hcp Y (ferromagnetic in r²SCAN, unlike the real metal; the moments lower that metal by about 40 meV per Y atom), fcc Rh and hcp Ru."], "structure": {"cell": {"a": 7.284, "b": 9.276, "c": 6.386}, "sites": [["Y", "4c", 0.0443, 0.25, 0.1329], ["Y", "8d", 0.1752, 0.0656, 0.6728], [{"Ru": 0.75, "Rh": 0.25}, "4c", 0.3861, 0.25, 0.9646]], "relaxed_in": "r²SCAN", "starting_structure": "one between the relaxed Y3Ru and Y3Rh, both begun in the structure of Y3Ru, which is a calculated one from the Materials Project"}, "values": {"mixing_energy_meV_per_atom": 1.7, "interaction_parameter_eV_per_shared_site": 0.036, "formation_energy_eV_per_atom": -0.348, "net_spin_moment_μB_per_atom": 0.0, "density_g_per_cm3": 5.67, "volume_Å3_per_atom": 26.97, "volume_above_vegards_law_percent": 0.0, "mean_nearest_neighbour_distances_Å": {"Y–Ru": 2.95, "Y–Rh": 2.97}}, "ground_state": {"method": "r²SCAN", "program": "dft", "energy_above_hull_meV_per_atom": 2}, "notes_on_the_results": {"notes": ["The mixing energy takes the end members on the cell's own k-points, and would be 1.7 meV per atom with them on their usual meshes. In our tests on small cells of metals, the k-points left errors of up to 4 meV per atom in the mixing energy.", "The cell's spins were started in the ferromagnetic order that was found for Y3Rh. No other start was tried, so a lower state may exist, and a real alloy's spins may be disordered. The mixing energy is taken from each end member's own lowest state, which for Y3Ru has no moments.", "The cell ended with next to no moment.", "The structure is the supercell's average, in Y3Ru's symmetry, and the atoms lie up to 0.05 Å from its sites. A learned potential took the relaxation's first steps, and DFT finished it."]}, "run_times": {"this_property": ["r²SCAN single point, 2 runs (16 atoms): 19 s (72 k-points, light settings) and 33 s (24 k-points, spin-polarised) on 4 vCPUs (AMD EPYC).", "r²SCAN single point, 3 runs (16 atoms): from 12 s to 13 s (both of those: 72 k-points, spin-polarised, light settings) on 16 vCPUs (AMD EPYC), summing to 38 s.", "r²SCAN relaxation (16 atoms, 96 k-points, 5 steps): 16 s on 16 vCPUs (AMD EPYC).", "r²SCAN single point with band energies (16 atoms, 120 k-points, bands at 126 k-points): 25 s on 16 vCPUs (AMD EPYC).", "The learned potential PET-MAD, first guess at the structure, which DFT may not use (16 atoms): 9 s on 4 vCPUs (Intel Xeon).", "r²SCAN single point, 2 runs (16 atoms): 14 s (72 k-points, light settings) and 39 s (24 k-points, spin-polarised) on 4 vCPUs (AMD EPYC).", "r²SCAN single point, 13 runs: from 14 s (16 atoms, 72 k-points, spin-polarised, light settings) to 3.6 min (64 atoms, 4×4×4 k-mesh) on 16 vCPUs (AMD EPYC), summing to 10 min.", "r²SCAN relaxation, 4 runs: from 20 s (16 atoms, 96 k-points, 6 steps) to 21 min (64 atoms, 3×3×3 k-mesh, spin-polarised, 5 steps) on 16 vCPUs (AMD EPYC), summing to 37 min.", "r²SCAN single point with band energies (16 atoms, 240 k-points, bands at 116 k-points, spin-polarised): 91 s on 16 vCPUs (AMD EPYC).", "The learned potential PET-OMat, relaxations of the shaken end members, with the choice of their supercell (64 atoms): 15 s on 4 vCPUs (Intel Xeon).", "icet and the learned potential PET-OMat, search for a special quasirandom structure, and its relaxation to start DFT from (64 atoms): 21 s on 4 vCPUs (Intel Xeon).", "Together these used 13 vCPU-hours.", "Its runs, timed or not, include those on its pure end members."]}}